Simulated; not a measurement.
{"formula": "Ba9Ge4O", "space_group": "I4/m", "property": "infrared spectrum", "method": {"name": "r²SCAN, from the harmonic vibrations at Γ and the Born charges", "program": "dft", "known_error": "In our tests of r²SCAN on 200 measured infrared and Raman lines of 41 crystals, half of the frequencies were within 1.6% and nine in ten within 7%, soft ones worst, but no intensity was compared with a measurement."}, "notes": ["By symmetry, the optical modes are 6Ag + 6Bg + 3Eg, seen in Raman spectra alone; 4Au + 7Eu, seen in infrared spectra alone; and 3Bu, seen in neither.", "Only a few kinds of bond are examined in naming a mode's motion, so it may also stretch others.", "The lines are at their harmonic, transverse frequencies. Stability away from Γ wasn't calculated. Intensities are areas, averaged over directions and for a mole of the formula as it's written. A relative one has the largest as 100, and is null where symmetry forbids the line. Brackets give the direction of the field that is absorbed. Only the main shares of the kinetic energy are given."], "caution": "The crystal's structure or ground state is in some doubt; see the notes after the results.", "structure": {"cell": {"a": 13.491, "c": 5.591}, "sites": [["Ba", "2a", 0, 0, 0], ["Ba", "8h", 0.1204, 0.3543, 0], ["Ba", "8h", 0.3289, 0.607, 0], ["Ge", "8h", 0.0993, 0.7559, 0], ["O", "2b", 0, 0, 0.5]], "relaxed_in": "r²SCAN", "starting_structure": "a calculated one, made by putting other elements into a structure from the Materials Project or the Crystallography Open Database and relaxing it with the learned potential PET-OMat"}, "values": {"infrared_active_lines": 11, "strongest_line_cm-1": 224, "its_intensity_km_per_mol": 1838, "total_intensity_km_per_mol": 6781, "highest_polar_longitudinal_frequency_cm-1": 238, "lines": [{"frequency_cm-1": 32, "symmetry": "Bu", "relative_intensity": null, "raman_active": false, "kinetic_energy": "Ba 82%, Ge 18%"}, {"frequency_cm-1": 33, "symmetry": "Bg", "relative_intensity": null, "raman_active": true, "kinetic_energy": "Ba 100%"}, {"frequency_cm-1": 43, "symmetry": "Eu (⊥ c)", "relative_intensity": 9, "raman_active": false, "kinetic_energy": "Ba 95%"}, {"frequency_cm-1": 44, "symmetry": "Ag", "relative_intensity": null, "raman_active": true, "kinetic_energy": "Ba 96%"}, {"frequency_cm-1": 53, "symmetry": "Bg", "relative_intensity": null, "raman_active": true, "kinetic_energy": "Ba 82%, Ge 18%"}, {"frequency_cm-1": 54, "symmetry": "Ag", "relative_intensity": null, "raman_active": true, "kinetic_energy": "Ba 87%"}, {"frequency_cm-1": 55, "symmetry": "Eg", "relative_intensity": null, "raman_active": true, "kinetic_energy": "Ba 97%"}, {"frequency_cm-1": 61, "symmetry": "Eu (⊥ c)", "relative_intensity": 7, "raman_active": false, "kinetic_energy": "Ba 96%"}, {"frequency_cm-1": 63, "symmetry": "Au (∥ c)", "relative_intensity": 28, "raman_active": false, "kinetic_energy": "Ba 85%, Ge 15%"}, {"frequency_cm-1": 66, "symmetry": "Bg", "relative_intensity": null, "raman_active": true, "kinetic_energy": "Ba 96%"}, {"frequency_cm-1": 71, "symmetry": "Eu (⊥ c)", "relative_intensity": 44, "raman_active": false, "kinetic_energy": "Ba 71%, Ge 29%"}, {"frequency_cm-1": 71, "symmetry": "Eg", "relative_intensity": null, "raman_active": true, "kinetic_energy": "Ba 71%, Ge 29%"}, {"frequency_cm-1": 77, "symmetry": "Ag", "relative_intensity": null, "raman_active": true, "kinetic_energy": "Ba 78%, Ge 22%"}, {"frequency_cm-1": 85, "symmetry": "Bu", "relative_intensity": null, "raman_active": false, "kinetic_energy": "Ba 86%"}, {"frequency_cm-1": 93, "symmetry": "Eu (⊥ c)", "relative_intensity": 1, "raman_active": false, "kinetic_energy": "Ba 86%"}, {"frequency_cm-1": 100, "symmetry": "Au (∥ c)", "relative_intensity": 6, "raman_active": false, "kinetic_energy": "Ba 95%"}, {"frequency_cm-1": 101, "symmetry": "Bg", "relative_intensity": null, "raman_active": true, "kinetic_energy": "Ge 70%, Ba 30%"}, {"frequency_cm-1": 104, "symmetry": "Ag", "relative_intensity": null, "raman_active": true, "kinetic_energy": "Ba 61%, Ge 39%"}, {"frequency_cm-1": 108, "symmetry": "Bg", "relative_intensity": null, "raman_active": true, "kinetic_energy": "Ba 66%, Ge 34%"}, {"frequency_cm-1": 108, "symmetry": "Eu (⊥ c)", "relative_intensity": 41, "raman_active": false, "kinetic_energy": "Ge 53%, Ba 45%"}, {"frequency_cm-1": 112, "symmetry": "Au (∥ c)", "relative_intensity": 63, "raman_active": false, "kinetic_energy": "Ge 61%, Ba 38%"}, {"frequency_cm-1": 114, "symmetry": "Ag", "relative_intensity": null, "raman_active": true, "kinetic_energy": "Ge 64%, Ba 36%"}, {"frequency_cm-1": 114, "symmetry": "Bu", "relative_intensity": null, "raman_active": false, "kinetic_energy": "Ge 68%, Ba 32%"}, {"frequency_cm-1": 117, "symmetry": "Eu (⊥ c)", "relative_intensity": 37, "raman_active": false, "kinetic_energy": "Ge 75%, Ba 24%"}, {"frequency_cm-1": 120, "symmetry": "Eg", "relative_intensity": null, "raman_active": true, "kinetic_energy": "Ge 69%, Ba 31%"}, {"frequency_cm-1": 122, "symmetry": "Ag", "relative_intensity": null, "raman_active": true, "kinetic_energy": "Ge 60%, Ba 40%"}, {"frequency_cm-1": 130, "symmetry": "Bg", "relative_intensity": null, "raman_active": true, "kinetic_energy": "Ge 73%, Ba 27%"}, {"frequency_cm-1": 172, "symmetry": "Au (∥ c)", "relative_intensity": 33, "raman_active": false, "kinetic_energy": "O 97%", "motion": "stretches Ba–O"}, {"frequency_cm-1": 224, "symmetry": "Eu (⊥ c)", "relative_intensity": 100, "raman_active": false, "kinetic_energy": "O 95%", "motion": "stretches Ba–O"}]}, "ground_state": {"method": "r²SCAN", "program": "dft", "energy_above_hull_meV_per_atom": 31, "magnetic_order": "none"}, "notes_on_the_results": {"notes": ["The Born charges, as means over directions and each element's atoms, are 2.30 for Ba, −4.20 for Ge and −3.89 for O. A line's dipole needn't follow from the mean Born charges, since their principal values run from 1.60 to 3.53 for Ba.", "The remaining notes are on the crystal's structure and ground state.", "In r²SCAN, a gap as narrow as this crystal's is often half the real one, or less."]}, "run_times": {"this_property": ["r²SCAN DFPT Γ-point phonons, permittivity and Born charges with their ground state (14 atoms, 81 k-points, further k-points of its own for the field's response): 2.2 min on 16 vCPUs (AMD EPYC)."]}}